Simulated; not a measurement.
{"formula": "YFeNi4", "space_group": "Cmmm", "property": "electric field gradients and quadrupole couplings", "method": {"name": "r²SCAN", "program": "our DFT code", "known_error": "In our tests on 74 crystals, none a known magnet or with a U, 83 quadrupole couplings lay typically 10% from the measured ones, but small ones can be far off, and in four salts with nearly degenerate d orbitals Fe's Mössbauer splittings were mostly 1.6 to 3 times too large."}, "notes": ["The gradients are for atoms at rest. Vzz is the tensor's principal value of largest size. A coupling is the size of eQVzz/h, for the isotope's tabulated quadrupole moment Q (Stone, IAEA, INDC(NDS)-0833, 2021). A site's number counts its element's sites in the structure's order.", "The gradients are those of the magnetic state, whose order, uneven filling of the orbitals or slight distortion can give a site a gradient or an asymmetry that the structure's symmetry forbids. Where it makes a site's atoms differ, the largest is given. An NQR line leaves out the hyperfine field of that order, which would split it.", "The remaining notes are on the crystal's structure and ground state.", "r²SCAN can give a metal moments that are too large, or that the real one lacks, and can choose the wrong order."], "caution": "Some of these results are doubtful; see the notes after them.", "structure": {"cell": {"a": 4.983, "b": 8.292, "c": 3.956}, "sites": [["Y", "2a", 0, 0, 0], ["Fe", "2c", 0.5, 0, 0.5], ["Ni", "4f", 0.25, 0.25, 0.5], ["Ni", "4i", 0, 0.3352, 0]], "relaxed_in": "r²SCAN", "starting_structure": "a guess, made by putting other elements into another crystal's structure, and relaxing or resizing it with learned potentials"}, "values": {"sites": {"Y": {"Vzz_1e21_V_per_m2": 6.73, "asymmetry": 0.28}, "Fe": {"Vzz_1e21_V_per_m2": 5.65, "asymmetry": 0.61}, "Ni1": {"Vzz_1e21_V_per_m2": 2.57, "asymmetry": 0.24, "Vzz_axis": "at 42° to its shortest bond (to Fe)", "isotope": "61Ni", "quadrupole_coupling_size_MHz": 10.1, "highest_NQR_line_MHz": 5.09}, "Ni2": {"Vzz_1e21_V_per_m2": 0.92, "asymmetry": 0.82, "Vzz_axis": "along a", "isotope": "61Ni", "quadrupole_coupling_size_MHz": 3.6, "highest_NQR_line_MHz": 1.99}}}, "ground_state": {"method": "r²SCAN", "program": "our DFT code", "energy_above_hull_meV_per_atom": 0, "magnetic_order": "ferromagnetic"}, "notes_on_the_results": {"notes": ["By Löwdin's projections, Ni1's d orbitals hold 8.84 electrons, and dxy + dx²−y² − (dxz + dyz)/2 − dz² is −0.07, with z along the axis of Vzz; Ni2's d orbitals hold 8.86 electrons, and dxy + dx²−y² − (dxz + dyz)/2 − dz² is −0.03, with z along the axis of Vzz. These counts move charge from anions to cations, so they compare only between sites with like neighbours, and to about 0.03 electron. A positive imbalance makes Vzz more positive, but uneven p orbitals, which aren't counted, often outweigh it.", "The gradient at Ni1 and Ni2 is less sure than the known error says. In our repeats of gradients over 0.3 × 10²¹ V/m² that passed our other checks, our DFT code's and VASP's sizes differed by over a quarter at 17 of 48 sites of Ni and 12 of 44 of Ir, against 4% of all others.", "At Y and Fe, a coarser mesh of k-points may change the gradient by up to a quarter, or by 0.04 × 10²¹ V/m² where it is small.", "Where the asymmetry is near 1, Vzz's sign and axis say little.", "The remaining notes are on the crystal's structure and ground state.", "Learned potentials relaxed some other structures of this formula and put them higher, and DFT didn't calculate them, so one may still be lower."]}, "run_times": {"this_property": ["Our DFT code, r²SCAN single point with electric field gradients, 2 runs (6 atoms, spin-polarised): 53 s (2,400 k-points) and 1.9 min (4,800 k-points) on 16 vCPUs (AMD EPYC).", "Our DFT code, r²SCAN single point (6 atoms, 1,100 k-points, spin-polarised): 88 s on 4 vCPUs (AMD EPYC).", "Together these used 50 vCPU-minutes."]}}